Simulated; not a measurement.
{"formula": "LaIr2SnAs", "space_group": "P4/nmm", "property": "Mössbauer parameters", "of": {"nucleus": "119Sn"}, "method": {"name": "r²SCAN", "program": "dft", "known_error": "In our tests its isomer shifts missed 27 measured ones by 0.12 mm/s on average, and its splittings were typically a quarter off, and too large for tin(II)."}, "notes": ["The parameters are for atoms at rest. Velocities are for the γ ray of 23.87 keV. The splitting has the sign of eQVzz, for the excited level's tabulated quadrupole moment Q of −132 mb (Stone, IAEA, INDC(NDS)-0833, 2021).", "The isomer shift is against CaSnO₃ or SnO₂, from the density at the nucleus by a straight line that is fitted to the measured shifts of 27 sites. How well it ranks similar crystals hasn't been tested.", "Spin–orbit coupling is left out, which can move the gradients at and beside Ir and Sn. In our tests it moved some heavy elements' by next to nothing, and Bi's in Bi₂Se₃ by over half."], "structure": {"origin_choice": 2, "cell": {"a": 4.488, "c": 10.171}, "sites": [["La", "2c", 0.25, 0.25, 0.2684], ["Ir", "2a", 0.75, 0.25, 0], ["Ir", "2c", 0.25, 0.25, 0.6016], ["Sn", "2c", 0.25, 0.25, 0.8622], ["As", "2b", 0.75, 0.25, 0.5]], "relaxed_in": "r²SCAN", "starting_structure": "a calculated one from the Open Quantum Materials Database"}, "values": {"sites": {"Sn": {"isomer_shift_mm_per_s": 1.52, "quadrupole_splitting_mm_per_s": 0.41, "Vzz_1e21_V_per_m2": -4.89, "asymmetry": 0, "Vzz_axis": "along c (towards a neighbouring Ir)"}}}, "ground_state": {"method": "r²SCAN", "program": "dft", "energy_above_hull_meV_per_atom": 21, "magnetic_order": "none"}, "notes_on_the_results": {"notes": ["By Löwdin's projections, Sn's valence shell holds 1.37 s and 2.87 p electrons, of which the p orbital along the axis of Vzz holds 0.98 electrons, and the two across it 0.94 each on average. These counts move charge from anions to cations, so they compare only between sites with like neighbours, and to about 0.03 electron. In our tests an imbalance of under 0.2 electron followed the gradient poorly. In a few test crystals an s electron was worth about +3.6 mm/s of shift, and a p electron −0.4."]}, "run_times": {"this_property": ["r²SCAN single point with electric field gradients, 2 runs (10 atoms): 11 s (968 k-points) and 18 s (1,960 k-points) on 16 vCPUs (AMD EPYC).", "r²SCAN single point (10 atoms, 432 k-points): 31 s on 4 vCPUs (AMD EPYC).", "Together these used 9.8 vCPU-minutes."]}}